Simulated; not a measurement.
{"formula": "Ca4Ag2O", "space_group": "I4/mmm", "property": "Bader charges", "method": {"name": "r²SCAN, with Bader's analysis of the density", "program": "our DFT code", "known_error": "In our tests on over 100 crystals, our DFT code's and VASP's mean charges of an element differed by 0.01 e in the median, and by about 0.3 e at most, in perchlorates, where our DFT code's match a calculation with all the electrons."}, "notes": ["A Bader charge is not an oxidation state: in a salt it's usually smaller, and in an alloy it also counts how the atoms share the space.", "Our own script averages the atoms' charges, and gives any maximum of the density on a bond between two like atoms of a non-metal or metalloid to those atoms.", "Electrons between the atoms, as in an electride, count as an atom's unless the density has a maximum there."], "values": {"mean_charges_e": {"Ca": 1.35, "Ag": -1.91, "O": -1.57}, "mean_basin_volumes_Å3": {"Ca": 15.5, "Ag": 46.3, "O": 16.7}}, "structure": {"cell": {"a": 4.652, "c": 15.841}, "sites": [["Ca", "4c", 0, 0.5, 0], ["Ca", "4e", 0, 0, 0.1712], ["Ag", "4e", 0, 0, 0.3626], ["O", "2a", 0, 0, 0]], "relaxed_in": "r²SCAN", "starting_structure": "a calculated one from the Alexandria database"}, "ground_state": {"method": "r²SCAN", "program": "our DFT code", "energy_above_hull_meV_per_atom": 97, "magnetic_order": "none"}, "run_times": {"this_property": ["Our DFT code, r²SCAN single point with Bader charges (7 atoms, 512 k-points): 23 s on 4 vCPUs (Intel Xeon)."]}}